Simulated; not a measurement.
{"formula": "Yb2Pb", "space_group": "P6_3/mmc", "property": "optical response and colour of a metal", "method": {"name": "r²SCAN", "program": "dft", "known_error": "In our tests on 21 metals, its reflectance near 633 nm missed the measured one by 4 percentage points in the median, but by 19 to 28 in copper, TiN and AuAl₂, and in an earlier test by 38 in VN."}, "notes": ["The spectrum is that of independent particles, without local fields or spin–orbit coupling. The free electrons' damping isn't calculated, but taken as 0.1 eV. The transitions between bands are smeared by 0.1 eV, and their lifetimes, which would smooth peaks and dips, are left out.", "A reflectance is a flat surface's at normal incidence, and the colour is that of its mirror reflection in daylight. They and ε are means over polarisations. The film is free-standing and has that mean ε, and the sunlight is AM1.5G. The sphere is far smaller than the wavelength, and a value for a range is a mean over photon energy.", "Correlation, which makes the electrons of a narrow f band heavier, is left out, so the real plasma energies are probably lower. r²SCAN misplaces the f levels of Yb, so the transitions from or to them are unreliable.", "The lowest plasmon is taken as the first energy at which ε₁ rises through zero with an ε₂ under 2, or under 5 if that zero is sharp. The strongest peak of energy loss can lie far higher. Over 8 eV ε₁ often grazes zero, so the plasmon can be many eV wide, and another zero could have counted. Its energy hasn't been tested against measurement.", "The remaining notes are on the crystal's structure and ground state.", "r²SCAN binds trivalent Yb too weakly, by about 0.6 eV for each Yb atom beyond its usual error, and divalent YbCl₂ by 0.4, in our tests against measurement. It also puts Yb's filled 4f levels too high, which narrows the gap of a compound of divalent Yb or closes it."], "caution": "The crystal's structure or ground state is in some doubt; see the notes after the results.", "structure": {"cell": {"a": 5.387, "c": 6.945}, "sites": [["Yb", "2a", 0, 0, 0], ["Yb", "2c", "1/3", "2/3", 0.25], ["Pb", "2d", "1/3", "2/3", 0.75]], "relaxed_in": "r²SCAN", "starting_structure": "a calculated one from the Materials Project"}, "values": {"unscreened_plasma_energy_of_free_electrons_eV": 1.71, "polarisation_of_plasmon_and_onset": "none, as they are those of the mean ε", "lowest_plasmon_eV": 11.94, "interband_onset_eV": null, "reflectance_percent": {"450 nm": 56, "550 nm": 56, "633 nm": 50, "650 nm": 49}, "permittivity_at_633_nm": {"ε1": 11, "ε2": 21}, "interband_ε2": {"0.5 eV": 39, "0.75 eV": 30, "1 eV": 25, "1.25 eV": 20, "1.5 eV": 17, "2 eV": 22, "3 eV": 11, "5 eV": 7.0}, "colour_CIELAB": {"L*": 79, "a*": -5, "b*": -1, "C*": 5}, "sunlight_absorbed_by_an_opaque_piece_percent": 48, "daylight_through_a_10_nm_film_percent": 18, "width_of_hyperbolic_range_eV": 0.0, "absorption_of_a_small_sphere_in_water_um2_per_um3": {"400 to 700 nm": 15, "700 to 1350 nm": 5.2}, "mean_interband_ε2_from_800_to_2500_nm": 26}, "ground_state": {"method": "r²SCAN", "program": "dft", "energy_above_hull_meV_per_atom": 0, "magnetic_order": "none"}, "notes_on_the_results": {"notes": ["The mean ε₁ first rises through zero at 0.19 eV, but with an ε₂ of 66 that is too damped to count as a plasmon. The lowest zero that is sharp, or has little loss, is the plasmon at 11.94 eV.", "Up to 8 eV, the mean ε₂ of the transitions between bands has a local peak of 26 at 2.2 eV. It is already over 1 at 0.3 eV, the lowest energy that is looked at, so no onset is given. A clear window, in which it stays under 1 just above the plasmon, is looked for only where the plasmon lies under 5 eV.", "The absorption of a small sphere of it in water has no strong, clear peak between 0.5 and 5 eV, but rises to 75 μm² per μm³ by 5 eV. The sphere's plasmon needs ε₁ near −3.5 and a small ε₂.", "From 3.67 eV to 3.98 eV, ε₁ is negative for one polarisation and positive for another, and that is the widest of several such stretches. But to count as hyperbolic it has to be larger in size than ε₂ in both, and no such range is 0.05 eV wide. Within that stretch it comes nearest at 3.83 eV, where ε is −1.7 + 8.5i across c and 1.4 + 7.2i along c.", "The remaining notes are on the crystal's structure and ground state.", "The crystal's relaxation began in space group Pnma with 12 atoms in the primitive cell, and ended within 0.03 Å of the higher symmetry of space group P6_3/mmc.", "Spin–orbit coupling takes the ground state's density of states at the Fermi level from 0.58 to 7.12 per eV per atom. So large a change may come from a sharp peak, and is then unreliable."]}, "run_times": {"this_property": ["r²SCAN single point with independent-particle optics (6 atoms, 448 k-points, 131 bands, k·p interpolation between the k-points): 2.9 min on 4 vCPUs (AMD EPYC)."]}}